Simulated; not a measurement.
{"series": "As in place of N at the dislocations of AlN", "what_changes": "the dislocation", "about": "These values are gathered from the members' own records, and the series may have further members that aren't given here. A pair of members is compared in the methods that have both. The methods disagree on it if two put it in opposite orders, each by more than any stated margin, and it's otherwise too close to tell if one is within that margin. Signs are counted likewise. A percentage is null where the mean size is within the margin. Agreement between methods doesn't show that they're right.", "quantities": [{"quantity": "the binding energy at the best place found, with the Fermi level at mid-gap unless a note says otherwise, in eV (positive for attraction)", "methods_and_checks": ["Plane-wave PAW DFT, on periodic arrays of dislocations 1 to 4 nm apart. r²SCAN relaxed the structures, and the other methods are single points. This kind of calculation missed its small check against measurements. In Si, r²SCAN binds neutral O 44% and neutral B 90% more strongly than measured, and neutral Au 53% more weakly, though measurements average over sites. A weaker check of sites, mostly against images of nitride alloys, passed with 9 of 10: in eight cases in GaN, AlN and diamond (four from one experiment) r²SCAN puts the solute on the observed side of the core, as its size alone would, and in GaN it picks the dislocation that gathers more Al, but not the one that gathers more Mg. Binding energies in other hosts, and the charge levels, are unchecked."], "members": [{"member": "perfect basal screw dislocation (shuffle set)", "r²SCAN": 2.07, "HSE06": 2.08, "dielectric-dependent r²SCAN hybrid": 2.11}, {"member": "threading edge (a-type) dislocation (4 ring)", "note": "Its record lists doubts.", "r²SCAN": 4.56, "HSE06": 4.5, "dielectric-dependent r²SCAN hybrid": 4.59}, {"member": "threading screw (c-type) dislocation", "note": "Its record lists doubts.", "r²SCAN": 5.24, "HSE06": 5.27, "dielectric-dependent r²SCAN hybrid": 5.34}, {"member": "threading mixed (a+c) dislocation", "note": "Its record lists doubts.", "r²SCAN": 4.12, "HSE06": 4.23, "dielectric-dependent r²SCAN hybrid": 4.38}], "agreement": {"margin": 0.03, "all methods": {"on_each_member's_sign": {"agree": 4, "disagree": 0}, "on_each_pair's_order": {"agree": 6, "disagree": 0}}, "HSE06 against r²SCAN": {"on_each_member's_sign": {"agree": 4, "disagree": 0}, "on_each_pair's_order": {"agree": 6, "disagree": 0}, "mean_difference": 0.0225, "mean_absolute_difference_as_percent_of_the_mean_size": 1.3, "mean_absolute_difference_in_changes_between_members_as_percent_of_their_mean_size": 5.3}, "dielectric-dependent r²SCAN hybrid against r²SCAN": {"on_each_member's_sign": {"agree": 4, "disagree": 0}, "on_each_pair's_order": {"agree": 6, "disagree": 0}, "mean_difference": 0.107, "mean_absolute_difference_as_percent_of_the_mean_size": 2.7, "mean_absolute_difference_in_changes_between_members_as_percent_of_their_mean_size": 7.5}}}]}